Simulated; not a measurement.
{"formula": "CoNi2", "space_group": "I4/mmm", "property": "relaxed structure and formation energy", "method": {"name": "r²SCAN", "program": "dft", "known_error": "On magnetic metals in our tests, it missed measured formation enthalpies by 0.08 eV per atom and volumes by 2% on average. Its competing phases and elements may have used one too. Put on one zero, their energies agreed within 0.13 meV per atom in nine of ten, but about one magnetic run in fifty ended in another state."}, "notes": ["A learned potential took the relaxation's first steps, and DFT finished it. No distortion of lower symmetry was looked for, except any that an order of spins or orbitals brings, so the crystal may be unstable against one.", "The hull is built from a list of measured and predicted phases of these elements, in the same method. Most of those were relaxed by a learned potential and then loosely by DFT, which in a few left the potential's cell as it was.", "In our tests the cohesive energies of 22 transition metals missed by 0.4 eV per atom on average, and a compound carries its elements' errors in proportion.", "The states at the Fermi level are averaged over about 0.1 eV.", "The formation energy is relative to ferromagnetic fcc Co (lower in r²SCAN than its usual form) and ferromagnetic fcc Ni.", "r²SCAN puts the magnetic metals Cr, Fe and Co too low in energy beside many of their compounds, so one that has been made can seem unstable, most of all where that element is among its competing phases. In our tests, the formation energies of CoSb, Co₂P, Zr₂Co, HfCo₂, FeGe, FeSi and Cr₃Si lay about 0.1 to 0.2 eV per atom above measured ones, but those of Pt's alloys with Cr or Fe (CrPt₃, FePt, FePt₃ and Fe₃Pt) lay about as far below.", "r²SCAN can give a metal moments that are too large, or that the real one lacks, and can choose the wrong order."], "structure": {"cell": {"a": 2.448, "c": 10.573}, "sites": [["Co", "2a", 0, 0, 0], ["Ni", "4e", 0, 0, 0.3338]], "relaxed_in": "r²SCAN", "before_relaxation": {"source": "a calculated one from the Alexandria database", "space_group": "I4/mmm", "cell": {"a": 2.479, "c": 10.609}, "sites": [["Co", "2a", 0, 0, 0], ["Ni", "4e", 0, 0, 0.335]]}}, "values": {"formation_energy_eV_per_atom": -0.011, "energy_above_hull_meV_per_atom": 6, "cohesive_energy_eV_per_atom": 4.69, "band_gap_eV": 0.0, "states_at_fermi_level_per_eV_per_atom": 0.76, "unenhanced_sommerfeld_coefficient_mJ_per_K2_per_mol_of_atoms": 1.78, "density_g_per_cm3": 9.24, "volume_Å3_per_atom": 10.56, "magnetic_order": "ferromagnetic", "kind_of_order_is_decided_in_this_method": true, "net_moment_μB_per_formula_unit": 3.26, "dimensions_of_bonding": 3, "is_polar": false, "nearest_neighbours_Å": {"Co–Co": 2.45, "Ni–Ni": 2.45}, "neighbours": {"Co": "4 Co at 2.45 Å and 8 Ni at 2.47 Å [cuboctahedron]", "Ni": "8 Ni (4 at 2.45 and 4 at 2.48 Å) and 4 Co at 2.47 Å [cuboctahedron]"}, "lowest_mixture_of_other_formulas": [{"formula": "CoNi", "space_group": "Pmma", "share_of_atoms": 0.571, "formation_energy_eV_per_atom": -0.024, "structure_is_from": "our own calculations"}, {"formula": "CoNi8", "space_group": "I4/mmm", "share_of_atoms": 0.429, "formation_energy_eV_per_atom": -0.007, "structure_is_from": "Alexandria"}], "energy_above_that_mixture_meV_per_atom": 6}, "notes_on_the_results": {"notes": ["Another structure of this formula, one from Alexandria in space group Immm, is level with the crystal, and has nearly the same volume."]}, "run_times": {"relaxation_and_ground_state": ["The learned potential PET-OMat, first guess at the structure, which DFT may not use (3 atoms): 7 s on 4 vCPUs (AMD EPYC).", "r²SCAN single point, 5 runs (spin-polarised): from 6 s (3 atoms, 243 k-points) to 3.4 min (12 atoms, 256 k-points, light settings) on 4 vCPUs (AMD EPYC), summing to 4.8 min.", "r²SCAN relaxation, 3 runs (spin-polarised): from 13 s (3 atoms, 1,125 k-points, 6 steps) to 25 s (6 atoms, 576 k-points, 9 steps) on 4 vCPUs (AMD EPYC), summing to 62 s.", "r²SCAN relaxation, 3 runs (spin-polarised): from 13 s (6 atoms, 576 k-points, 7 steps) to 17 s (12 atoms, 288 k-points, 5 steps) on 16 vCPUs (AMD EPYC), summing to 47 s.", "r²SCAN single point, 11 runs: from 6 s (3 atoms, 1,125 k-points, light settings) to 24 s (6 atoms, 576 k-points, spin-polarised, light settings) on 4 vCPUs (AMD EPYC), summing to 2.5 min.", "r²SCAN single point (12 atoms, 784 k-points, spin-polarised): 13 s on 16 vCPUs (AMD EPYC).", "r²SCAN single point with band energies (3 atoms, 6,561 k-points, bands at 544 k-points, spin-polarised): 27 s on 4 vCPUs (AMD EPYC).", "Together these used 51 vCPU-minutes."]}}